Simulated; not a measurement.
{"series": "H₂O splitting across P–O in amorphous films", "what_changes": "the film", "about": "These values are gathered from the members' own records, and the series may have further members that aren't given here. A pair of members is compared in the methods that have both. The methods disagree on it if two put it in opposite orders, each by more than any stated margin, and it's otherwise too close to tell if one is within that margin. Signs are counted likewise. A percentage is null where the mean size is within the margin. Agreement between methods doesn't show that they're right.", "quantities": [{"quantity": "the lowest top over the free gas, in eV", "methods_and_checks": ["Plane-wave PAW DFT in VASP 6.6.1, at Γ, in periodic amorphous cells with no surface, which a learned potential quenched or annealed and DFT relaxed. The learned potential PET-MAD searched the bonds, and r²SCAN+rVV10 repeated a few. The other methods are single points at its structures. A molecule H–Y splits across a bond M–X, to give M–Y and X–H. It reacts, with no second one to help it, and energies have no zero-point term. A top is a path's highest saddle, and its barrier counts from the lowest minimum found before it, inside the film. A lowest value is among the few bonds that DFT repeated, and a typical one is a mean over about three near the potential's median. Energies over the free gas include the strain of making room in a cell of fixed volume, which a surface would spare, and which can outweigh the bonds' own energies in a dense film or for a large molecule. At a metal, Y usually ends among several cations, of which M is only one and needn't be the nearest, so a film's different bonds can give much the same products. In a silicate X may have no second Si, so that the reaction there cuts no bridge between two Si. These reactions missed our thin check against measurements: the lowest energies of reaction were about 1.1 eV (530%) too low, the measured ones lay between our lowest and typical ones, and one of three orders was wrong. In small molecules all four functionals put such tops about 0.2 eV (15%) under CCSD(T)'s, so their agreement doesn't bound the error. A typical value is also unsure by about 0.2 eV (11 to 27%), from the choice of bonds. In films with a metal, a harder search moved values by up to 0.4 eV (about half their size), and a large molecule's typical ones by far more."], "members": [{"member": "borophosphosilicate glass with three B and two P to 14 Si", "note": "The path's stretches weren't all joined by saddles' own descents, so it may have a further hump.", "r²SCAN+rVV10": 0.58, "r²SCAN": 0.82, "rev-vdW-DF2": 0.64, "PBE0-D3(BJ)": 0.75}, {"member": "phosphosilicate glass with one P to eight Si", "note": "The path's stretches weren't all joined by saddles' own descents, so it may have a further hump.", "r²SCAN+rVV10": 0.68, "r²SCAN": 0.9, "rev-vdW-DF2": 0.82, "PBE0-D3(BJ)": 0.81}], "agreement": {"margin": 0.1, "all methods": {"on_each_member's_sign": {"agree": 2, "disagree": 0}, "on_each_pair's_order": {"agree": 0, "disagree": 0, "too_close_to_tell": 1}}, "r²SCAN against r²SCAN+rVV10": {"on_each_member's_sign": {"agree": 2, "disagree": 0}, "on_each_pair's_order": {"agree": 0, "disagree": 0, "too_close_to_tell": 1}, "mean_difference": 0.23, "mean_absolute_difference_as_percent_of_the_mean_size": 36.5, "mean_absolute_difference_in_changes_between_members_as_percent_of_their_mean_size": 20.0}, "rev-vdW-DF2 against r²SCAN+rVV10": {"on_each_member's_sign": {"agree": 2, "disagree": 0}, "on_each_pair's_order": {"agree": 0, "disagree": 0, "too_close_to_tell": 1}, "mean_difference": 0.1, "mean_absolute_difference_as_percent_of_the_mean_size": 15.9, "mean_absolute_difference_in_changes_between_members_as_percent_of_their_mean_size": 80.0}, "PBE0-D3(BJ) against r²SCAN+rVV10": {"on_each_member's_sign": {"agree": 2, "disagree": 0}, "on_each_pair's_order": {"agree": 0, "disagree": 0, "too_close_to_tell": 1}, "mean_difference": 0.15, "mean_absolute_difference_as_percent_of_the_mean_size": 23.8, "mean_absolute_difference_in_changes_between_members_as_percent_of_their_mean_size": 40.0}}}, {"quantity": "the barrier at the bond with the lowest top, in eV", "methods_and_checks": ["Plane-wave PAW DFT in VASP 6.6.1, at Γ, in periodic amorphous cells with no surface, which a learned potential quenched or annealed and DFT relaxed. The learned potential PET-MAD searched the bonds, and r²SCAN+rVV10 repeated a few. The other methods are single points at its structures. A molecule H–Y splits across a bond M–X, to give M–Y and X–H. It reacts, with no second one to help it, and energies have no zero-point term. A top is a path's highest saddle, and its barrier counts from the lowest minimum found before it, inside the film. A lowest value is among the few bonds that DFT repeated, and a typical one is a mean over about three near the potential's median. Energies over the free gas include the strain of making room in a cell of fixed volume, which a surface would spare, and which can outweigh the bonds' own energies in a dense film or for a large molecule. At a metal, Y usually ends among several cations, of which M is only one and needn't be the nearest, so a film's different bonds can give much the same products. In a silicate X may have no second Si, so that the reaction there cuts no bridge between two Si. These reactions missed our thin check against measurements: the lowest energies of reaction were about 1.1 eV (530%) too low, the measured ones lay between our lowest and typical ones, and one of three orders was wrong. In small molecules all four functionals put such tops about 0.2 eV (15%) under CCSD(T)'s, so their agreement doesn't bound the error. A typical value is also unsure by about 0.2 eV (11 to 27%), from the choice of bonds. In films with a metal, a harder search moved values by up to 0.4 eV (about half their size), and a large molecule's typical ones by far more."], "members": [{"member": "borophosphosilicate glass with three B and two P to 14 Si", "note": "The path's stretches weren't all joined by saddles' own descents, so it may have a further hump.", "r²SCAN+rVV10": 1.56, "r²SCAN": 1.6, "rev-vdW-DF2": 1.59, "PBE0-D3(BJ)": 1.66}, {"member": "phosphosilicate glass with one P to eight Si", "note": "The path's stretches weren't all joined by saddles' own descents, so it may have a further hump.", "r²SCAN+rVV10": 1.26, "r²SCAN": 1.27, "rev-vdW-DF2": 1.2, "PBE0-D3(BJ)": 1.29}], "agreement": {"margin": 0.1, "all methods": {"on_each_member's_sign": {"agree": 2, "disagree": 0}, "on_each_pair's_order": {"agree": 1, "disagree": 0}}, "r²SCAN against r²SCAN+rVV10": {"on_each_member's_sign": {"agree": 2, "disagree": 0}, "on_each_pair's_order": {"agree": 1, "disagree": 0}, "mean_difference": 0.025, "mean_absolute_difference_as_percent_of_the_mean_size": 1.8, "mean_absolute_difference_in_changes_between_members_as_percent_of_their_mean_size": 10.0}, "rev-vdW-DF2 against r²SCAN+rVV10": {"on_each_member's_sign": {"agree": 2, "disagree": 0}, "on_each_pair's_order": {"agree": 1, "disagree": 0}, "mean_difference": -0.015, "mean_absolute_difference_as_percent_of_the_mean_size": 3.2, "mean_absolute_difference_in_changes_between_members_as_percent_of_their_mean_size": 30.0}, "PBE0-D3(BJ) against r²SCAN+rVV10": {"on_each_member's_sign": {"agree": 2, "disagree": 0}, "on_each_pair's_order": {"agree": 1, "disagree": 0}, "mean_difference": 0.065, "mean_absolute_difference_as_percent_of_the_mean_size": 4.6, "mean_absolute_difference_in_changes_between_members_as_percent_of_their_mean_size": 23.3}}}, {"quantity": "the lowest energy of reaction, in eV", "methods_and_checks": ["Plane-wave PAW DFT in VASP 6.6.1, at Γ, in periodic amorphous cells with no surface, which a learned potential quenched or annealed and DFT relaxed. The learned potential PET-MAD searched the bonds, and r²SCAN+rVV10 repeated a few. The other methods are single points at its structures. A molecule H–Y splits across a bond M–X, to give M–Y and X–H. It reacts, with no second one to help it, and energies have no zero-point term. A top is a path's highest saddle, and its barrier counts from the lowest minimum found before it, inside the film. A lowest value is among the few bonds that DFT repeated, and a typical one is a mean over about three near the potential's median. Energies over the free gas include the strain of making room in a cell of fixed volume, which a surface would spare, and which can outweigh the bonds' own energies in a dense film or for a large molecule. At a metal, Y usually ends among several cations, of which M is only one and needn't be the nearest, so a film's different bonds can give much the same products. In a silicate X may have no second Si, so that the reaction there cuts no bridge between two Si. These reactions missed our thin check against measurements: the lowest energies of reaction were about 1.1 eV (530%) too low, the measured ones lay between our lowest and typical ones, and one of three orders was wrong. In small molecules all four functionals put such tops about 0.2 eV (15%) under CCSD(T)'s, so their agreement doesn't bound the error. A typical value is also unsure by about 0.2 eV (11 to 27%), from the choice of bonds. In films with a metal, a harder search moved values by up to 0.4 eV (about half their size), and a large molecule's typical ones by far more."], "members": [{"member": "borophosphosilicate glass with three B and two P to 14 Si", "r²SCAN+rVV10": -0.81, "r²SCAN": -0.61, "rev-vdW-DF2": -0.66, "PBE0-D3(BJ)": -0.7}, {"member": "phosphosilicate glass with one P to eight Si", "r²SCAN+rVV10": -0.96, "r²SCAN": -0.78, "rev-vdW-DF2": -0.87, "PBE0-D3(BJ)": -0.91}], "agreement": {"margin": 0.1, "all methods": {"on_each_member's_sign": {"agree": 2, "disagree": 0}, "on_each_pair's_order": {"agree": 1, "disagree": 0}}, "r²SCAN against r²SCAN+rVV10": {"on_each_member's_sign": {"agree": 2, "disagree": 0}, "on_each_pair's_order": {"agree": 1, "disagree": 0}, "mean_difference": 0.19, "mean_absolute_difference_as_percent_of_the_mean_size": 21.5, "mean_absolute_difference_in_changes_between_members_as_percent_of_their_mean_size": 13.3}, "rev-vdW-DF2 against r²SCAN+rVV10": {"on_each_member's_sign": {"agree": 2, "disagree": 0}, "on_each_pair's_order": {"agree": 1, "disagree": 0}, "mean_difference": 0.12, "mean_absolute_difference_as_percent_of_the_mean_size": 13.6, "mean_absolute_difference_in_changes_between_members_as_percent_of_their_mean_size": 40.0}, "PBE0-D3(BJ) against r²SCAN+rVV10": {"on_each_member's_sign": {"agree": 2, "disagree": 0}, "on_each_pair's_order": {"agree": 1, "disagree": 0}, "mean_difference": 0.08, "mean_absolute_difference_as_percent_of_the_mean_size": 9.0, "mean_absolute_difference_in_changes_between_members_as_percent_of_their_mean_size": 40.0}}}, {"quantity": "a typical top over the free gas, in eV", "methods_and_checks": ["Plane-wave PAW DFT in VASP 6.6.1, at Γ, in periodic amorphous cells with no surface, which a learned potential quenched or annealed and DFT relaxed. The learned potential PET-MAD searched the bonds, and r²SCAN+rVV10 repeated a few. The other methods are single points at its structures. A molecule H–Y splits across a bond M–X, to give M–Y and X–H. It reacts, with no second one to help it, and energies have no zero-point term. A top is a path's highest saddle, and its barrier counts from the lowest minimum found before it, inside the film. A lowest value is among the few bonds that DFT repeated, and a typical one is a mean over about three near the potential's median. Energies over the free gas include the strain of making room in a cell of fixed volume, which a surface would spare, and which can outweigh the bonds' own energies in a dense film or for a large molecule. At a metal, Y usually ends among several cations, of which M is only one and needn't be the nearest, so a film's different bonds can give much the same products. In a silicate X may have no second Si, so that the reaction there cuts no bridge between two Si. These reactions missed our thin check against measurements: the lowest energies of reaction were about 1.1 eV (530%) too low, the measured ones lay between our lowest and typical ones, and one of three orders was wrong. In small molecules all four functionals put such tops about 0.2 eV (15%) under CCSD(T)'s, so their agreement doesn't bound the error. A typical value is also unsure by about 0.2 eV (11 to 27%), from the choice of bonds. In films with a metal, a harder search moved values by up to 0.4 eV (about half their size), and a large molecule's typical ones by far more."], "members": [{"member": "borophosphosilicate glass with three B and two P to 14 Si", "note": "It's over 3 bonds. A doubt at one of them: The path's stretches weren't all joined by saddles' own descents, so it may have a further hump. A doubt at one of them: The path's stretches weren't all joined by saddles' own descents, so it may have a further hump. A doubt at one of them: The path's stretches weren't all joined by saddles' own descents, so it may have a further hump.", "r²SCAN+rVV10": 0.93, "r²SCAN": 1.15, "rev-vdW-DF2": 0.98, "PBE0-D3(BJ)": 1.1}, {"member": "phosphosilicate glass with one P to eight Si", "note": "It's over 3 bonds. A doubt at one of them: The path's stretches weren't all joined by saddles' own descents, so it may have a further hump. A doubt at one of them: The path's stretches weren't all joined by saddles' own descents, so it may have a further hump. A doubt at one of them: The path's stretches weren't all joined by saddles' own descents, so it may have a further hump.", "r²SCAN+rVV10": 1.1, "r²SCAN": 1.32, "rev-vdW-DF2": 1.09, "PBE0-D3(BJ)": 1.25}], "agreement": {"margin": 0.1, "all methods": {"on_each_member's_sign": {"agree": 2, "disagree": 0}, "on_each_pair's_order": {"agree": 1, "disagree": 0}}, "r²SCAN against r²SCAN+rVV10": {"on_each_member's_sign": {"agree": 2, "disagree": 0}, "on_each_pair's_order": {"agree": 1, "disagree": 0}, "mean_difference": 0.22, "mean_absolute_difference_as_percent_of_the_mean_size": 21.7, "mean_absolute_difference_in_changes_between_members_as_percent_of_their_mean_size": 0.0}, "rev-vdW-DF2 against r²SCAN+rVV10": {"on_each_member's_sign": {"agree": 2, "disagree": 0}, "on_each_pair's_order": {"agree": 1, "disagree": 0}, "mean_difference": 0.02, "mean_absolute_difference_as_percent_of_the_mean_size": 3.0, "mean_absolute_difference_in_changes_between_members_as_percent_of_their_mean_size": 35.3}, "PBE0-D3(BJ) against r²SCAN+rVV10": {"on_each_member's_sign": {"agree": 2, "disagree": 0}, "on_each_pair's_order": {"agree": 1, "disagree": 0}, "mean_difference": 0.16, "mean_absolute_difference_as_percent_of_the_mean_size": 15.8, "mean_absolute_difference_in_changes_between_members_as_percent_of_their_mean_size": 11.8}}}, {"quantity": "a typical barrier, in eV", "methods_and_checks": ["Plane-wave PAW DFT in VASP 6.6.1, at Γ, in periodic amorphous cells with no surface, which a learned potential quenched or annealed and DFT relaxed. The learned potential PET-MAD searched the bonds, and r²SCAN+rVV10 repeated a few. The other methods are single points at its structures. A molecule H–Y splits across a bond M–X, to give M–Y and X–H. It reacts, with no second one to help it, and energies have no zero-point term. A top is a path's highest saddle, and its barrier counts from the lowest minimum found before it, inside the film. A lowest value is among the few bonds that DFT repeated, and a typical one is a mean over about three near the potential's median. Energies over the free gas include the strain of making room in a cell of fixed volume, which a surface would spare, and which can outweigh the bonds' own energies in a dense film or for a large molecule. At a metal, Y usually ends among several cations, of which M is only one and needn't be the nearest, so a film's different bonds can give much the same products. In a silicate X may have no second Si, so that the reaction there cuts no bridge between two Si. These reactions missed our thin check against measurements: the lowest energies of reaction were about 1.1 eV (530%) too low, the measured ones lay between our lowest and typical ones, and one of three orders was wrong. In small molecules all four functionals put such tops about 0.2 eV (15%) under CCSD(T)'s, so their agreement doesn't bound the error. A typical value is also unsure by about 0.2 eV (11 to 27%), from the choice of bonds. In films with a metal, a harder search moved values by up to 0.4 eV (about half their size), and a large molecule's typical ones by far more."], "members": [{"member": "borophosphosilicate glass with three B and two P to 14 Si", "note": "It's over 3 bonds. A doubt at one of them: The path's stretches weren't all joined by saddles' own descents, so it may have a further hump. A doubt at one of them: The path's stretches weren't all joined by saddles' own descents, so it may have a further hump. A doubt at one of them: The path's stretches weren't all joined by saddles' own descents, so it may have a further hump.", "r²SCAN+rVV10": 1.7, "r²SCAN": 1.72, "rev-vdW-DF2": 1.67, "PBE0-D3(BJ)": 1.79}, {"member": "phosphosilicate glass with one P to eight Si", "note": "It's over 3 bonds. A doubt at one of them: The path's stretches weren't all joined by saddles' own descents, so it may have a further hump. A doubt at one of them: The path's stretches weren't all joined by saddles' own descents, so it may have a further hump. A doubt at one of them: The path's stretches weren't all joined by saddles' own descents, so it may have a further hump.", "r²SCAN+rVV10": 1.66, "r²SCAN": 1.67, "rev-vdW-DF2": 1.52, "PBE0-D3(BJ)": 1.69}], "agreement": {"margin": 0.1, "all methods": {"on_each_member's_sign": {"agree": 2, "disagree": 0}, "on_each_pair's_order": {"agree": 0, "disagree": 0, "too_close_to_tell": 1}}, "r²SCAN against r²SCAN+rVV10": {"on_each_member's_sign": {"agree": 2, "disagree": 0}, "on_each_pair's_order": {"agree": 0, "disagree": 0, "too_close_to_tell": 1}, "mean_difference": 0.015, "mean_absolute_difference_as_percent_of_the_mean_size": 0.9, "mean_absolute_difference_in_changes_between_members_as_percent_of_their_mean_size": null}, "rev-vdW-DF2 against r²SCAN+rVV10": {"on_each_member's_sign": {"agree": 2, "disagree": 0}, "on_each_pair's_order": {"agree": 0, "disagree": 0, "too_close_to_tell": 1}, "mean_difference": -0.085, "mean_absolute_difference_as_percent_of_the_mean_size": 5.1, "mean_absolute_difference_in_changes_between_members_as_percent_of_their_mean_size": null}, "PBE0-D3(BJ) against r²SCAN+rVV10": {"on_each_member's_sign": {"agree": 2, "disagree": 0}, "on_each_pair's_order": {"agree": 0, "disagree": 0, "too_close_to_tell": 1}, "mean_difference": 0.06, "mean_absolute_difference_as_percent_of_the_mean_size": 3.6, "mean_absolute_difference_in_changes_between_members_as_percent_of_their_mean_size": null}}}, {"quantity": "a typical energy of reaction, in eV", "methods_and_checks": ["Plane-wave PAW DFT in VASP 6.6.1, at Γ, in periodic amorphous cells with no surface, which a learned potential quenched or annealed and DFT relaxed. The learned potential PET-MAD searched the bonds, and r²SCAN+rVV10 repeated a few. The other methods are single points at its structures. A molecule H–Y splits across a bond M–X, to give M–Y and X–H. It reacts, with no second one to help it, and energies have no zero-point term. A top is a path's highest saddle, and its barrier counts from the lowest minimum found before it, inside the film. A lowest value is among the few bonds that DFT repeated, and a typical one is a mean over about three near the potential's median. Energies over the free gas include the strain of making room in a cell of fixed volume, which a surface would spare, and which can outweigh the bonds' own energies in a dense film or for a large molecule. At a metal, Y usually ends among several cations, of which M is only one and needn't be the nearest, so a film's different bonds can give much the same products. In a silicate X may have no second Si, so that the reaction there cuts no bridge between two Si. These reactions missed our thin check against measurements: the lowest energies of reaction were about 1.1 eV (530%) too low, the measured ones lay between our lowest and typical ones, and one of three orders was wrong. In small molecules all four functionals put such tops about 0.2 eV (15%) under CCSD(T)'s, so their agreement doesn't bound the error. A typical value is also unsure by about 0.2 eV (11 to 27%), from the choice of bonds. In films with a metal, a harder search moved values by up to 0.4 eV (about half their size), and a large molecule's typical ones by far more."], "members": [{"member": "borophosphosilicate glass with three B and two P to 14 Si", "note": "It's over 3 bonds.", "r²SCAN+rVV10": -0.49, "r²SCAN": -0.29, "rev-vdW-DF2": -0.36, "PBE0-D3(BJ)": -0.4}, {"member": "phosphosilicate glass with one P to eight Si", "note": "It's over 3 bonds.", "r²SCAN+rVV10": -0.08, "r²SCAN": 0.14, "rev-vdW-DF2": -0.01, "PBE0-D3(BJ)": 0.06}], "agreement": {"margin": 0.1, "all methods": {"on_each_member's_sign": {"agree": 1, "disagree": 0, "too_close_to_tell": 1}, "on_each_pair's_order": {"agree": 1, "disagree": 0}}, "r²SCAN against r²SCAN+rVV10": {"on_each_member's_sign": {"agree": 1, "disagree": 0, "too_close_to_tell": 1}, "on_each_pair's_order": {"agree": 1, "disagree": 0}, "mean_difference": 0.21, "mean_absolute_difference_as_percent_of_the_mean_size": 73.7, "mean_absolute_difference_in_changes_between_members_as_percent_of_their_mean_size": 4.9}, "rev-vdW-DF2 against r²SCAN+rVV10": {"on_each_member's_sign": {"agree": 1, "disagree": 0, "too_close_to_tell": 1}, "on_each_pair's_order": {"agree": 1, "disagree": 0}, "mean_difference": 0.1, "mean_absolute_difference_as_percent_of_the_mean_size": 35.1, "mean_absolute_difference_in_changes_between_members_as_percent_of_their_mean_size": 14.6}, "PBE0-D3(BJ) against r²SCAN+rVV10": {"on_each_member's_sign": {"agree": 1, "disagree": 0, "too_close_to_tell": 1}, "on_each_pair's_order": {"agree": 1, "disagree": 0}, "mean_difference": 0.115, "mean_absolute_difference_as_percent_of_the_mean_size": 40.4, "mean_absolute_difference_in_changes_between_members_as_percent_of_their_mean_size": 12.2}}}]}